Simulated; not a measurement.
{"formula": "Ca3Pt2Ga2", "space_group": "Pbcm", "property": "plasma frequency and Fermi velocity", "method": {"name": "r²SCAN", "program": "The DFT code and BoltzTraP2 26.3.1", "known_error": "In our tests on 28 metals, its plasma frequencies missed the measured ones by 13% in the median and were mostly too high, most of all in the magnets Fe and FeSn, at 1.7 and 2.6 times the measured."}, "notes": ["BoltzTraP2 interpolated the bands from 2891 irreducible k-points. The sums over the Fermi surface are at 300 K, without spin–orbit coupling. The plasma frequency is Drude's, unscreened. All electrons are taken to have one mean free path λ, which isn't calculated. Correlations that make electrons heavier are left out."], "values": {"plasma_frequency_eV": 2.12, "rms_fermi_velocity_1e5_m_per_s": 3.34, "resistivity_times_mean_free_path_1e-16_ohm_m2": 39.3, "lowest_plasma_frequency_eV": 1.33, "highest_plasma_frequency_eV": 2.79, "resistivity_times_mean_free_path_along_best_axis_1e-16_ohm_m2": 25.3, "resistivity_times_mean_free_path_along_worst_axis_1e-16_ohm_m2": 81.1}, "structure": {"cell": {"a": 5.76, "b": 7.873, "c": 13.784}, "sites": [["Ca", "4d", 0.1304, 0.2422, 0.25], ["Ca", "8e", 0.3571, 0.6067, 0.5984], ["Pt", "8e", 0.1386, 0.5306, 0.0934], ["Ga", "4c", 0.1192, 0.25, 0], ["Ga", "4d", 0.3552, 0.5904, 0.25]], "relaxed_in": "r²SCAN", "starting_structure": "a calculated one from the Materials Project"}, "ground_state": {"method": "r²SCAN", "program": "dft", "energy_above_hull_meV_per_atom": 0, "magnetic_order": "none"}, "notes_on_the_results": {"notes": ["The plasma frequency is 2.79 eV along b, 1.99 along c and 1.33 along a, with a root mean square of 2.12. On their own k-mesh, these sums have 0.35 states per eV and atom at the Fermi level.", "The resistivity times λ is 25.3 × 10⁻¹⁶ Ω m² along b, 40.9 along c and 81.1 along a, with a harmonic mean of 39.3."]}, "run_times": {"this_property": ["r²SCAN single point with band energies, 16 runs (28 atoms, 105 k-points): from 35 s (bands at 30 k-points) to 2.6 min (bands at 578 k-points) on 16 vCPUs (AMD EPYC), summing to 29 min.", "BoltzTraP2, band interpolation and Boltzmann transport, 6 runs (28 atoms): from 2 s (9 bands, 30 irreducible k-points) to 54 s (10 bands, 2,891 irreducible k-points) on 4 vCPUs (AMD EPYC), summing to 72 s.", "Together these used 7.7 vCPU-hours."]}}